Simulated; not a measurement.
{"formula": "Ac2MgMoO6", "space_group": "P-1", "property": "relaxed structure and formation energy", "method": {"name": "r²SCAN+U (U = 2.7 eV on Mo)", "program": "our DFT code", "known_error": "On oxides and halides with a U in our tests, it missed measured formation enthalpies by 0.03 eV per atom and volumes by 1% on average."}, "notes": ["A learned potential took the relaxation's first steps, and DFT finished it. No distortion of lower symmetry was looked for, except any that an order of spins or orbitals brings, so the crystal may be unstable against one.", "The values with spin–orbit coupling rest on a further run, with no atom moved and the spins started along c. All the others leave it out.", "The hull is built from a list of measured and predicted phases of these elements, in the same method. Most of those were relaxed by a learned potential and then loosely by DFT, which in a few left the potential's cell as it was.", "The energies of the metals with a U, and of O₂, F₂ and Cl₂, each have a shift that is fitted to measured formation enthalpies.", "A label such as O1 counts that element's sites, in the structure's order.", "The formation energy is relative to hcp Mg, fcc Ac, Mo's fitted energy and O₂'s fitted energy.", "Our list of phases has no other structure of this formula, so none was compared.", "In r²SCAN+U, our DFT code puts Mo₂O₃, of which our lists have no measured sample, 0.2 eV per Mo below a mixture of Mo and MoO₂, with the metal at its fitted energy. VASP, whose U acts on other orbitals, puts it 0.1 eV above. So the energy of a reaction in which trivalent Mo changes its valence is unsure by a few tenths of an eV per Mo, which can bear on the energy above the hull. The U also works against Mo–Mo bonds, and removes the pairs of MoO₂'s measured structure.", "Actinium has no stable isotope, so this crystal is radioactive.", "Its gap is called direct or indirect in the zone of the magnetic cell, which is twice as large as the crystal's primitive cell and folds its bands.", "The gap in r²SCAN+U may be too narrow, but a U on Mo or W can also open a gap in a crystal that is really a metal.", "r²SCAN+U can choose the wrong magnetic order, or give one to a crystal that really has none.", "With a U, an order of the d orbitals can distort a crystal far more than it really does."], "caution": "Some of these results are doubtful; see the notes after them.", "values": {"formation_energy_eV_per_atom": -3.188, "energy_above_hull_meV_per_atom": 0, "band_gap_eV": 1.51, "gap_is_direct": true, "least_direct_gap_eV": 1.51, "density_g_per_cm3": 8.42, "volume_Å3_per_atom": 13.22, "magnetic_order": "antiferromagnetic", "kind_of_order_is_decided_in_this_method": true, "net_moment_μB_per_formula_unit": 0.0, "formation_energy_with_spin_orbit_eV_per_atom": -3.183, "band_gap_with_spin_orbit_eV": 1.51, "dimensions_of_bonding": 3, "is_polar": false, "nearest_neighbours_Å": {"Mo–O": 2.01, "Mg–O": 2.06, "Ac–O": 2.53}, "neighbours": {"Mg": "6 O (2 at 2.06 and 4 at 2.07 Å) [MgO₆ octahedron]", "Ac": "11 O at 2.53 to 3.16 Å [1 more O at 3.28 Å]", "Mo": "6 O (4 at 2.01 and 2 at 2.09 Å) [MoO₆ octahedron, angles 87 to 93°]", "O1": "1 Mo at 2.01 Å, 1 Mg at 2.06 Å and 4 Ac (2 at 2.61 to 2.64 and 2 at 3.11 to 3.16 Å)", "O2": "1 Mg at 2.07 Å, 1 Mo at 2.09 Å and 4 Ac (1 at 2.61, 1 at 2.62 and 2 at 3.06 Å)", "O3": "1 Mo at 2.01 Å, 1 Mg at 2.07 Å and 3 Ac (1 at 2.53, 1 at 2.82 and 1 at 2.94 Å)"}, "shortest_distances_of_other_pairs_Å": {"Mg–Ac": 3.47, "Ac–Mo": 3.48, "Ac–Ac": 3.95, "Mg–Mo": 4.0}, "lowest_mixture_of_other_formulas": [{"formula": "AcMoO3", "space_group": "Pnma", "share_of_atoms": 0.333, "formation_energy_eV_per_atom": -2.944, "structure_is_by_analogy": true}, {"formula": "Ac2MoO6", "space_group": "I4_1/acd", "share_of_atoms": 0.3, "formation_energy_eV_per_atom": -3.137, "structure_is_by_analogy": true}, {"formula": "MgO", "space_group": "Fm-3m", "share_of_atoms": 0.2, "formation_energy_eV_per_atom": -3.047, "structure_is_from": "the Materials Project"}, {"formula": "Ac2O3", "space_group": "P-3m1", "share_of_atoms": 0.167, "formation_energy_eV_per_atom": -3.688, "structure_is_from": "the Materials Project"}], "energy_above_that_mixture_meV_per_atom": -41}, "structure": {"cell": {"a": 5.663, "b": 5.664, "c": 5.698, "alpha": 60.56, "beta": 60.9, "gamma": 89.82}, "sites": [["Mg", "1a", 0, 0, 0], ["Ac", "2i", 0.2436, 0.7444, 0.5043], ["Mo", "1e", 0.5, 0.5, 0], ["O", "2i", 0.2064, 0.2935, 0.0067], ["O", "2i", 0.2143, 0.2852, 0.5024], ["O", "2i", 0.3249, 0.8169, 0.9403]], "relaxed_in": "r²SCAN+U (U = 2.7 eV on Mo)", "before_relaxation": {"source": "a calculated one from the Alexandria database", "space_group": "C2/m", "cell": {"a": 9.943, "b": 5.828, "c": 5.798, "beta": 125.48}, "sites": [["Mg", "2a", 0, 0, 0], ["Ac", "4i", 0.2511, 0, 0.763], ["Mo", "2d", 0, 0.5, 0.5], ["O", "4i", 0.254, 0, 0.333], ["O", "8j", 0.045, 0.2485, 0.7925]]}}, "notes_on_the_results": {"notes": ["The crystal's relaxation began in space group C2/m with 10 atoms in the primitive cell, and didn't keep that symmetry.", "Through its 6 O, Mg shares faces with 6 Ac, edges with 2 Ac, and corners with 6 Mo. Through its 11 O, Ac shares faces with 3 Mg, 4 Ac and 3 Mo, edges with 1 Mg, 2 Ac and 1 Mo, and corners with 10 Ac. Through its 6 O, Mo shares faces with 6 Ac, edges with 2 Ac, and corners with 6 Mg.", "Occupations of the d shells' natural orbitals, out of 1 for each spin, with U = 2.7 eV on Mo: Mo, majority 0.97 × 2, 0.37, 0.34, 0.27 and minority 0.34, 0.32, 0.21, 0.17 × 2.", "The electrons with a U may settle in several states, and this is the lowest that a search found in this cell. The orbitals with a U have less symmetry than the starting structure, and the atoms were free to follow."]}, "run_times": {"relaxation_and_ground_state": ["The learned potential PET-MAD, first guess at the structure, which DFT may not use (10 atoms): 14 s on 4 vCPUs (Intel Xeon).", "Our DFT code, r²SCAN+U single point, 16 runs: from 7 s (10 atoms, 48 k-points, light settings) to 69 s (20 atoms, 24 k-points, spin-polarised, light settings) on 4 vCPUs (Intel Xeon), summing to 8.8 min.", "Our DFT code, r²SCAN+U single point, 6 runs: from 24 s (10 atoms, 300 k-points, spin-polarised) to 97 s (20 atoms, 192 k-points, spin-polarised) on 16 vCPUs, summing to 5.9 min.", "Our DFT code, r²SCAN+U search for the lowest filling of the orbitals, 3 runs (spin-polarised, light settings): from 34 s (20 atoms, 12 k-points) to 83 s (10 atoms, 3×3×3 k-mesh) on 4 vCPUs (Intel Xeon), summing to 3.2 min.", "Our DFT code, r²SCAN+U relaxation, 6 runs: from 33 s (10 atoms, 300 k-points, 4 steps) to 28 min (20 atoms, 192 k-points, spin-polarised, 19 steps) on 16 vCPUs, summing to 49 min.", "Our DFT code, r²SCAN+U relaxation (10 atoms, 4×4×4 k-mesh, 12 steps): 91 s on 4 vCPUs (Intel Xeon).", "Our DFT code, r²SCAN+U single point with band energies, 3 runs (20 atoms, spin-polarised): from 14 s (24 k-points, bands at 12 k-points) to 97 s (192 k-points, bands at 130 k-points) on 16 vCPUs, summing to 2.6 min.", "Our DFT code, r²SCAN+U+SOC single point with band energies (20 atoms, 24 k-points, bands at 12 k-points): 2.9 min on 16 vCPUs (Intel Xeon).", "Together these used 17 vCPU-hours."]}}